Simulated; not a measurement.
{"formula": "V5W4Cr", "space_group": "P4/mmm", "property": "relaxed structure and formation energy", "method": {"name": "r²SCAN", "program": "dft", "known_error": "On magnetic metals in our tests, it missed measured formation enthalpies by 0.08 eV per atom and volumes by 2% on average. Its competing phases and elements may have used any of our builds. Put on one zero, their energies agreed within 0.13 meV per atom in nine of ten, but about one magnetic run in fifty ended in another state."}, "notes": ["A learned potential took the relaxation's first steps, and DFT finished it. No distortion of lower symmetry was looked for, except any that an order of spins or orbitals brings, so the crystal may be unstable against one.", "The values with spin–orbit coupling rest on a further run, with no atom moved and the spins started along c. All the others leave it out.", "The hull is built from a list of measured and predicted phases of these elements, in the same method. Most of those were relaxed by a learned potential and then loosely by DFT, which in a few left the potential's cell as it was.", "In our tests the cohesive energies of 22 transition metals missed by 0.4 eV per atom on average, and a compound carries its elements' errors in proportion.", "The states at the Fermi level are averaged over about 0.1 eV.", "A label such as V1 counts that element's sites, in the structure's order.", "The formation energy is relative to bcc V, bcc W and antiferromagnetic bcc Cr.", "Our list of phases has no other structure of this formula, so none was compared.", "r²SCAN puts the magnetic metals Cr, Fe and Co too low in energy beside many of their compounds, so one that has been made can seem unstable, most of all where that element is among its competing phases. In our tests, the formation energies of CoSb, Co₂P, Zr₂Co, HfCo₂, FeGe, FeSi and Cr₃Si lay about 0.1 to 0.2 eV per atom above measured ones, but those of Pt's alloys with Cr or Fe (CrPt₃, FePt, FePt₃ and Fe₃Pt) lay about as far below.", "r²SCAN can give a metal moments that are too large, or that the real one lacks, and can choose the wrong order."], "caution": "Some of these results are doubtful; see the notes after them.", "values": {"formation_energy_eV_per_atom": -0.043, "energy_above_hull_meV_per_atom": 25, "cohesive_energy_eV_per_atom": 5.91, "band_gap_eV": 0.0, "states_at_fermi_level_per_eV_per_atom": 0.82, "unenhanced_sommerfeld_coefficient_mJ_per_K2_per_mol_of_atoms": 1.94, "density_g_per_cm3": 12.27, "volume_Å3_per_atom": 14.11, "magnetic_order": "ferrimagnetic", "kind_of_order_is_decided_in_this_method": false, "net_moment_μB_per_formula_unit": 0.39, "formation_energy_with_spin_orbit_eV_per_atom": -0.034, "band_gap_with_spin_orbit_eV": 0.0, "states_at_fermi_level_with_spin_orbit_per_eV_per_atom": 0.83, "dimensions_of_bonding": 3, "is_polar": false, "nearest_neighbours_Å": {"V–Cr": 2.59, "V–W": 2.65}, "neighbours": {"V1": "8 W at 2.65 Å and 6 V (4 at 3.04 and 2 at 3.09 Å)", "V2": "8 W at 2.65 Å and 6 V (4 at 3.04 and 2 at 3.09 Å)", "V3": "4 Cr at 2.59 Å, 4 W at 2.65 Å and 6 V (1 at 2.88, 4 at 3.04 and 1 at 3.09 Å)", "W1": "8 V at 2.65 Å and 6 W (4 at 3.04, 1 at 3.08 and 1 at 3.09 Å)", "W2": "8 V at 2.65 Å, 1 Cr at 2.99 Å and 5 W (4 at 3.04 and 1 at 3.08 Å)", "Cr": "8 V at 2.59 Å, 2 W at 2.99 Å and 4 Cr at 3.04 Å"}, "lowest_mixture_of_other_formulas": [{"formula": "VW", "space_group": "Imma", "share_of_atoms": 0.6, "formation_energy_eV_per_atom": -0.083, "structure_is_from": "OQMD"}, {"formula": "V2W", "space_group": "P-3m1", "share_of_atoms": 0.3, "formation_energy_eV_per_atom": -0.06, "structure_is_from": "Alexandria"}, {"formula": "Cr", "share_of_atoms": 0.1}], "energy_above_that_mixture_meV_per_atom": 25}, "structure": {"cell": {"a": 3.043, "c": 15.232}, "sites": [["V", "1a", 0, 0, 0], ["V", "2g", 0, 0, 0.2028], ["V", "2g", 0, 0, 0.4054], ["W", "2h", 0.5, 0.5, 0.1014], ["W", "2h", 0.5, 0.5, 0.3039], ["Cr", "1d", 0.5, 0.5, 0.5]], "relaxed_in": "r²SCAN", "before_relaxation": {"source": "a calculated one from the Alexandria database", "space_group": "P4/mmm", "cell": {"a": 3.055, "c": 15.282}, "sites": [["V", "1a", 0, 0, 0], ["V", "2g", 0, 0, 0.2037], ["V", "2g", 0, 0, 0.407], ["W", "2h", 0.5, 0.5, 0.1019], ["W", "2h", 0.5, 0.5, 0.3051], ["Cr", "1d", 0.5, 0.5, 0.5]]}}, "notes_on_the_results": {"notes": ["The magnetic order is undecided, since the lowest states are too close to rank with confidence."]}, "run_times": {"relaxation_and_ground_state": ["The learned potential PET-OMat, first guess at the structure, which DFT may not use (10 atoms): 8 s on 4 vCPUs (AMD EPYC).", "r²SCAN single point, 3 runs (spin-polarised): from 23 s (10 atoms, 64 k-points) to 3.7 min (20 atoms, 128 k-points, light settings) on 4 vCPUs (AMD EPYC), summing to 5.1 min.", "r²SCAN single point, 3 runs (20 atoms, 128 k-points, spin-polarised, light settings): 53 to 66 s each on 16 vCPUs (AMD EPYC), summing to 2.9 min.", "r²SCAN relaxation, 3 runs (10 atoms): from 12 s (676 k-points, 4 steps) to 21 s (288 k-points, spin-polarised, 6 steps) on 16 vCPUs (AMD EPYC), summing to 50 s.", "r²SCAN relaxation (10 atoms, 288 k-points, 5 steps): 22 s on 4 vCPUs (AMD EPYC).", "r²SCAN single point, 15 runs: from 12 s (10 atoms, 256 k-points, light settings) to 46 s (20 atoms, 128 k-points, spin-polarised, light settings) on 4 vCPUs (AMD EPYC), summing to 5.5 min.", "r²SCAN single point, 4 runs (spin-polarised): from 12 s (10 atoms, 676 k-points) to 36 s (20 atoms, 338 k-points) on 16 vCPUs (AMD EPYC), summing to 91 s.", "r²SCAN single point with band energies (10 atoms, 676 k-points, bands at 162 k-points, spin-polarised): 21 s on 16 vCPUs (AMD EPYC).", "r²SCAN single point with density of states (10 atoms, 162 k-points, 1,296-point k-mesh for the density of states, spin-polarised): 12 s on 16 vCPUs (AMD EPYC).", "r²SCAN+SOC single point with density of states (10 atoms, 162 k-points, 1,296-point k-mesh for the density of states): 36 s on 16 vCPUs (AMD EPYC).", "Together these used 2.5 vCPU-hours."]}}